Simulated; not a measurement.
{"formula": "Na2IrO3", "space_group": "C2/m", "property": "the optical frequencies, with the atoms that move in each", "method": {"name": "lattice dynamics at Γ, starting from the crystal as relaxed in LAK", "program": "VASP 6.6.1", "run_in": "LAK", "as_run": ["VASP calculated the vibrations at Γ from displacements in LAK, for the relaxed crystal, in its magnetic order and averaged over that order's domains."], "in_general": "The harmonic frequencies at the zone centre of the primitive cell are calculated in the ground state's own method and magnetic order, for a metal or an insulator. They leave out the longitudinal shift, anharmonicity and the rest of the zone, so they can't show that a crystal is stable. Against 15 or more crystals' measurements, r²SCAN's and HSE06's highest frequency was typically 2 or 3% off, more if soft. Our DFT code gives the force constants, or VASP the forces on displaced atoms, from which our own scripts take them. The scripts impose the crystal's symmetry and the acoustic sum rule, and find the modes."}, "notes": ["VASP calculated the vibrations at Γ from displacements in LAK, for the relaxed crystal, in its magnetic order and averaged over that order's domains."], "structure": {"cell": {"a": 5.54, "b": 9.373, "c": 5.555, "beta": 109.62}, "sites": [["Na", "2a", 0, 0, 0], ["Na", "2d", 0, 0.5, 0.5], ["Na", "4g", 0, 0.3424, 0], ["Ir", "4h", 0, 0.1697, 0.5], ["O", "4i", 0.2118, 0, 0.7118], ["O", "8j", 0.2527, 0.1848, 0.2912]], "relaxed_in": "LAK", "starting_structure": "a calculated one from the Materials Project"}, "values": {"lowest_optical_vibration_at_Γ_in_cm⁻¹": 129, "highest_vibration_at_Γ_without_the_longitudinal_shift_in_cm⁻¹": 588}, "notes_on_the_results": {"notes": ["Optical vibrations at Γ in cm⁻¹, each with the element that has the largest share of its kinetic energy: 129 (84% Na), 154 (82% Ir), 158 (89% Na), 158 (80% Na), 184 (86% Na), 199 (60% Na), 208 (89% Na), 211 (87% Ir), 226 (86% Na), 230 (63% Ir), 256 (52% Na), 261 (88% Na), 273 (97% Na), 290 (85% Na), 292 (90% Na), 354 (89% O), 370 (80% O), 372 (99% O), 388 (78% O), 409 (67% O), 420 (97% O), 421 (84% O), 422 (95% O), 433 (86% O), 458 (98% O), 475 (100% O), 478 (83% O), 490 (96% O), 492 (97% O), 511 (92% O), 514 (99% O), 553 (99% O), 588 (100% O). In a polar crystal these are the transverse frequencies.", "Each element's frequency in cm⁻¹, if one of its atoms moved in every primitive cell, all in step, with the other atoms held, as a root mean square over sites and directions: Na 243, Ir 207 and O 443. The root mean square of all the frequencies at Γ, with the three acoustic ones as zero, is 353 cm⁻¹."]}, "run_times": {"this_calculation": ["VASP, LAK forces in one displaced cell for Γ phonons, 42 runs (12 atoms, 7×7×7 k-mesh, spin-polarised): 11 to 24 min each on 16 vCPUs, summing to 11 h."]}}